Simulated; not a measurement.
{"formula": "UFe2Si2", "space_group": "I4/mmm", "property": "optical response and colour of a metal", "method": {"name": "r²SCAN", "program": "dft", "known_error": "In our tests on 21 metals, its reflectance near 633 nm missed the measured one by 4 percentage points in the median, but by 19 to 28 in copper, TiN and AuAl₂, and in an earlier test by 38 in VN."}, "notes": ["The spectrum is that of independent particles, without local fields or spin–orbit coupling. The free electrons' damping isn't calculated, but taken as 0.1 eV. The transitions between bands are smeared by 0.1 eV, and their lifetimes, which would smooth peaks and dips, are left out.", "A reflectance is a flat surface's at normal incidence, and the colour is that of its mirror reflection in daylight. They and ε are means over polarisations. The film is free-standing and has that mean ε, and the sunlight is AM1.5G. The sphere is far smaller than the wavelength, and a value for a range is a mean over photon energy.", "These are the figures of the magnetic order that is given, and can change much with that order. The plasma energy and colour can be far off if the moments are false. Correlation, which makes the electrons of a narrow f band heavier, is left out, so the real plasma energies are probably lower. r²SCAN misplaces the f levels of uranium, so the transitions from or to them are unreliable.", "The lowest plasmon is taken as the first energy at which ε₁ rises through zero with an ε₂ under 2, or under 5 if that zero is sharp. The strongest peak of energy loss can lie far higher. Over 8 eV ε₁ often grazes zero, so the plasmon can be many eV wide, and another zero could have counted. Its energy hasn't been tested against measurement.", "The remaining notes are on the crystal's structure and ground state.", "A partly filled 5f shell has several states in r²SCAN, and a calculation can end in one that is up to 0.1 eV per atom above the lowest, with another gap and another ranking of the magnetic orders. In our tests, r²SCAN's volumes for metals with moments on uranium ran from 4% too small to 7% too large.", "DFT can miss strong correlation in the 5f bands of uranium, so the real states at the Fermi level may be quite different.", "r²SCAN can give a metal moments that are too large, or that the real one lacks, and can choose the wrong order."], "caution": "The crystal's structure or ground state is in some doubt; see the notes after the results.", "values": {"unscreened_plasma_energy_of_free_electrons_eV": 3.63, "least_unscreened_plasma_energy_over_polarisations_eV": 3.31, "polarisation_of_plasmon_and_onset": "along c", "lowest_plasmon_eV": 17.11, "interband_onset_eV": null, "reflectance_percent": {"450 nm": 45, "550 nm": 51, "633 nm": 51, "650 nm": 51}, "permittivity_at_633_nm": {"ε1": 1.7, "ε2": 18}, "interband_ε2": {"0.5 eV": 43, "0.75 eV": 42, "1 eV": 33, "1.25 eV": 25, "1.5 eV": 20, "2 eV": 18, "3 eV": 12, "5 eV": 8.8}, "colour_CIELAB": {"L*": 76, "a*": -1, "b*": 5, "C*": 5}, "sunlight_absorbed_by_an_opaque_piece_percent": 46, "daylight_through_a_10_nm_film_percent": 26, "width_of_hyperbolic_range_eV": 0.0, "absorption_of_a_small_sphere_in_water_um2_per_um3": {"400 to 700 nm": 17, "700 to 1350 nm": 5.9}, "mean_interband_ε2_from_800_to_2500_nm": 32}, "structure": {"cell": {"a": 3.963, "c": 9.95}, "sites": [["U", "2a", 0, 0, 0], ["Fe", "4d", 0, 0.5, 0.25], ["Si", "4e", 0, 0, 0.3818]], "relaxed_in": "r²SCAN", "starting_structure": "a calculated one from the Materials Project"}, "ground_state": {"method": "r²SCAN", "program": "dft", "energy_above_hull_meV_per_atom": 0, "magnetic_order": "ferrimagnetic"}, "notes_on_the_results": {"notes": ["The free electrons' plasma energy is 3.63 eV (3.3 across c and 4.2 along c). The plasmon is given for light polarised along c, where the crystal conducts best. That polarisation's ε₁ first rises through zero at 1.51 eV, but with an ε₂ of 23 that is too damped to count as a plasmon. The lowest zero that is sharp, or has little loss, is the plasmon at 17.11 eV.", "Up to 8 eV, the mean ε₂ of the transitions between bands has a local peak of 11 at 6.6 eV. For light polarised along c, the ε₂ of the transitions between bands is already over 1 at 0.3 eV, the lowest energy that is looked at, so no onset is given. A clear window, in which it stays under 1 just above the plasmon, is looked for only where the plasmon lies under 5 eV.", "At 633 nm, by axis, ε is 4.1 + 18i across c and −3.3 + 18i along c. Depending on the polarisation, it reflects 48% across c and 56% along c, a contrast of 8 points.", "The absorption of a small sphere of it in water has no strong, clear peak between 0.5 and 5 eV, but rises to 41 μm² per μm³ by 5 eV. The sphere's plasmon needs ε₁ near −3.5 and a small ε₂.", "From 1.73 eV to 2.27 eV, ε₁ is negative for one polarisation and positive for another, and that is the widest of several such stretches. But to count as hyperbolic it has to be larger in size than ε₂ in both, and no such range is 0.05 eV wide. Within that stretch it comes nearest at 1.96 eV, where ε is 4.2 + 18i across c and −3.3 + 18i along c.", "The remaining notes are on the crystal's structure and ground state.", "The ground state's moments on uranium are the spins alone, without the orbital moments that spin–orbit coupling brings. The real moments on uranium, and their order, may be quite different, and in many such metals they vanish."]}, "run_times": {"this_property": ["r²SCAN single point with independent-particle optics (5 atoms, 1,125 k-points, 47 empty bands, spin-polarised): 5.4 min on 4 vCPUs (AMD EPYC)."]}}